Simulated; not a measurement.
{"formula": "SrScIn", "space_group": "P4/nmm", "property": "electric field gradients and quadrupole couplings", "method": {"name": "r²SCAN", "program": "dft", "known_error": "In our tests on 74 crystals, 83 quadrupole couplings of various elements lay typically 10% from the measured ones, and within 25% four times in five, though small ones can be far off."}, "notes": ["The gradients are for atoms at rest. Vzz is the tensor's principal value of largest size. A coupling is the size of eQVzz/h, for the isotope's tabulated quadrupole moment Q (Stone, IAEA, INDC(NDS)-0833, 2021).", "Spin–orbit coupling is left out, which can move the gradients at and beside In. In our tests it moved some heavy elements' by next to nothing, and Bi's in Bi₂Se₃ by over half."], "caution": "Some of these results are doubtful; see the notes after them.", "values": {"sites": {"Sr": {"Vzz_1e21_V_per_m2": 0.66, "asymmetry": 0.0, "isotope": "87Sr", "quadrupole_coupling_size_MHz": 4.9, "highest_NQR_line_MHz": 0.817}, "Sc": {"Vzz_1e21_V_per_m2": 2.38, "asymmetry": 0.0, "isotope": "45Sc", "quadrupole_coupling_size_MHz": 12.7, "highest_NQR_line_MHz": 2.72}, "In": {"Vzz_1e21_V_per_m2": 9.9, "asymmetry": 0.0, "Vzz_axis": "along c", "isotope": "115In", "quadrupole_coupling_size_MHz": 185, "highest_NQR_line_MHz": 30.8}}}, "structure": {"origin_choice": 2, "cell": {"a": 5.038, "c": 7.657}, "sites": [["Sr", "2c", 0.25, 0.25, 0.3495], ["Sc", "2a", 0.75, 0.25, 0], ["In", "2c", 0.25, 0.25, 0.7951]], "relaxed_in": "r²SCAN", "starting_structure": "a calculated one from the Alexandria database"}, "ground_state": {"method": "r²SCAN", "program": "dft", "energy_above_hull_meV_per_atom": 21, "magnetic_order": "none"}, "notes_on_the_results": {"notes": ["By Löwdin's projections, In's p orbital along the axis of Vzz holds 0.95 electrons, and the two across it 1.05 each on average. These counts move charge from anions to cations, so they compare only between sites with like neighbours, and to about 0.03 electron. In our tests an imbalance of under 0.2 electron followed the gradient poorly.", "At Sr and Sc, a coarser mesh of k-points may change the gradient by up to a quarter, or by 0.04 × 10²¹ V/m² where it is small.", "The remaining notes are on the crystal's structure and ground state.", "The ground state's bands, in r²SCAN, touch or overlap only slightly, and that functional can close a real gap."]}, "run_times": {"this_property": ["r²SCAN single point with electric field gradients (6 atoms, 2,016 k-points): 10 s on 16 vCPUs (AMD EPYC).", "r²SCAN single point with electric field gradients (6 atoms, 972 k-points): 15 s on 4 vCPUs (AMD EPYC).", "r²SCAN single point (6 atoms, 490 k-points): 16 s on 4 vCPUs (AMD EPYC).", "Together these used 4.7 vCPU-minutes."]}}